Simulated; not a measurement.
{"formula": "TlYbI3", "space_group": "Cmcm", "property": "electric field gradients and quadrupole couplings", "method": {"name": "r²SCAN+rVV10", "program": "dft", "known_error": "In our tests on 74 crystals, 83 quadrupole couplings of various elements lay typically 10% from the measured ones, and within 25% four times in five, though small ones can be far off."}, "notes": ["The gradients are for atoms at rest. Vzz is the tensor's principal value of largest size. A coupling is the size of eQVzz/h, for the isotope's tabulated quadrupole moment Q (Stone, IAEA, INDC(NDS)-0833, 2021). A site's number counts its element's sites in the structure's order.", "Spin–orbit coupling is left out, which can move the gradients at and beside Tl, Yb and I. In our tests it moved some heavy elements' by next to nothing, and Bi's in Bi₂Se₃ by over half.", "We haven't compared a gradient at Tl with measurement, so the known error doesn't cover it.", "The remaining notes are on the crystal's structure and ground state.", "r²SCAN binds trivalent Yb too weakly, by about 0.6 eV for each Yb atom beyond its usual error, and divalent YbCl₂ by 0.4, in our tests against measurement.", "r²SCAN puts ytterbium's filled 4f states too high, so the real gap may be much wider than r²SCAN's.", "The ground state's two gaps alone don't show whether spin–orbit coupling has inverted the bands.", "With spin–orbit coupling a gap in r²SCAN+rVV10 is usually too narrow, unless the bands are inverted, so it needn't be nearer the real one than the gap without."], "structure": {"cell": {"a": 4.482, "b": 14.856, "c": 11.551}, "sites": [["Tl", "4c", 0, 0.2539, 0.25], ["Yb", "4a", 0, 0, 0], ["I", "4c", 0, 0.9297, 0.25], ["I", "8f", 0, 0.3611, 0.5538]], "relaxed_in": "r²SCAN+rVV10", "starting_structure": "a calculated one from the Open Quantum Materials Database"}, "values": {"sites": {"Tl": {"Vzz_1e21_V_per_m2": 5.32, "asymmetry": 0.05}, "Yb": {"Vzz_1e21_V_per_m2": null}, "I1": {"Vzz_1e21_V_per_m2": -9.73, "asymmetry": 0.41, "Vzz_axis": "along a", "isotope": "127I", "quadrupole_coupling_size_MHz": 162, "highest_NQR_line_MHz": 47.1}, "I2": {"Vzz_1e21_V_per_m2": -10.7, "asymmetry": 0.1, "Vzz_axis": "at 77° to its shortest bond (to Yb)", "isotope": "127I", "quadrupole_coupling_size_MHz": 179, "highest_NQR_line_MHz": 53.5}}}, "ground_state": {"method": "r²SCAN+rVV10", "program": "dft", "energy_above_hull_meV_per_atom": 0, "magnetic_order": "none"}, "notes_on_the_results": {"notes": ["In 10²¹ V/m², Vzz comes out as +1.84 (asymmetry 0.12) at Yb. That isn't given as a value, since the f shell may be partly filled, and this calculation can't be relied on for which of its orbitals are filled.", "By Löwdin's projections, I1's p orbital along the axis of Vzz holds 1.78 electrons, and the two across it 1.74 each on average; I2's p orbital along the axis of Vzz holds 1.80 electrons, and the two across it 1.73 each on average. These counts move charge from anions to cations, so they compare only between sites with like neighbours, and to about 0.03 electron. In our tests an imbalance of under 0.2 electron followed the gradient poorly."]}, "run_times": {"this_property": ["r²SCAN+rVV10 single point with electric field gradients (10 atoms, 120 k-points): 38 s on 4 vCPUs (Intel Xeon).", "r²SCAN+rVV10 single point (10 atoms, 120 k-points): 54 s on 4 vCPUs (Intel Xeon).", "Together these used 6.1 vCPU-minutes."]}}